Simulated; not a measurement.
{"series": "A molecule breaks one of its bonds on a bare surface (the surface: bare wurtzite ZnO(10-10))", "what_changes": "the etchant", "about": "These values are gathered from the members' own records, and the series may have further members that aren't given here. A pair of members is compared in the methods that have both. The methods disagree on it if two put it in opposite orders, each by more than any stated margin, and it's otherwise too close to tell if one is within that margin. Signs are counted likewise. A percentage is null where the mean size is within the margin. Agreement between methods doesn't show that they're right.", "quantities": [{"quantity": "the barrier from the lowest earlier minimum on the surface to the saddle, in eV", "methods_and_checks": ["Plane-wave PAW DFT on slabs in VASP 6.6.1, with no zero-point terms. A learned potential proposed the structures, r²SCAN+rVV10 converged them, and any other method is a single point on those. This sort of step hasn't been checked against measurements. Where 17 saddles from the same search were set against experiments, mostly for small molecules on silicon and metals, r²SCAN+rVV10's energy from the gas was off by 0.38 eV on average (70% of their mean size), and too low in 16. These checks, and any counts of repeated searches, are from calculations in our DFT code, another code. The quickest 26 of 28 steps that were searched afresh in both codes had the same sort of outcome, though in one a search found only a part of the path. Their r²SCAN+rVV10 barriers and other energies differed by a mean 0.018 eV (under 2%), and by at most 0.05 eV but for two reaction energies (0.13 and 0.28 eV), whose searches probably found different products. The other 2 weren't compared. RPBE has no dispersion term, so can put a state that dispersion binds, as it does a large adsorbed molecule, far too high. The methods' agreement is therefore also counted without it."]}, {"quantity": "the largest rise on the whole way from the reactants to the products, any desorption included, in eV", "methods_and_checks": ["Plane-wave PAW DFT on slabs in VASP 6.6.1, with no zero-point terms. A learned potential proposed the structures, r²SCAN+rVV10 converged them, and any other method is a single point on those. This sort of step hasn't been checked against measurements. Where 17 saddles from the same search were set against experiments, mostly for small molecules on silicon and metals, r²SCAN+rVV10's energy from the gas was off by 0.38 eV on average (70% of their mean size), and too low in 16. These checks, and any counts of repeated searches, are from calculations in our DFT code, another code. The quickest 26 of 28 steps that were searched afresh in both codes had the same sort of outcome, though in one a search found only a part of the path. Their r²SCAN+rVV10 barriers and other energies differed by a mean 0.018 eV (under 2%), and by at most 0.05 eV but for two reaction energies (0.13 and 0.28 eV), whose searches probably found different products. The other 2 weren't compared. RPBE has no dispersion term, so can put a state that dispersion binds, as it does a large adsorbed molecule, far too high. The methods' agreement is therefore also counted without it."]}, {"quantity": "the saddle's energy from the gas, in eV", "methods_and_checks": ["Plane-wave PAW DFT on slabs in VASP 6.6.1, with no zero-point terms. A learned potential proposed the structures, r²SCAN+rVV10 converged them, and any other method is a single point on those. This sort of step hasn't been checked against measurements. Where 17 saddles from the same search were set against experiments, mostly for small molecules on silicon and metals, r²SCAN+rVV10's energy from the gas was off by 0.38 eV on average (70% of their mean size), and too low in 16. These checks, and any counts of repeated searches, are from calculations in our DFT code, another code. The quickest 26 of 28 steps that were searched afresh in both codes had the same sort of outcome, though in one a search found only a part of the path. Their r²SCAN+rVV10 barriers and other energies differed by a mean 0.018 eV (under 2%), and by at most 0.05 eV but for two reaction energies (0.13 and 0.28 eV), whose searches probably found different products. The other 2 weren't compared. RPBE has no dispersion term, so can put a state that dispersion binds, as it does a large adsorbed molecule, far too high. The methods' agreement is therefore also counted without it."]}, {"quantity": "the adsorption energy, in eV", "methods_and_checks": ["Plane-wave PAW DFT on slabs in VASP 6.6.1, with no zero-point terms. A learned potential proposed the structures, r²SCAN+rVV10 converged them, and any other method is a single point on those. This sort of step hasn't been checked against measurements. Where 17 saddles from the same search were set against experiments, mostly for small molecules on silicon and metals, r²SCAN+rVV10's energy from the gas was off by 0.38 eV on average (70% of their mean size), and too low in 16. These checks, and any counts of repeated searches, are from calculations in our DFT code, another code. The quickest 26 of 28 steps that were searched afresh in both codes had the same sort of outcome, though in one a search found only a part of the path. Their r²SCAN+rVV10 barriers and other energies differed by a mean 0.018 eV (under 2%), and by at most 0.05 eV but for two reaction energies (0.13 and 0.28 eV), whose searches probably found different products. The other 2 weren't compared. RPBE has no dispersion term, so can put a state that dispersion binds, as it does a large adsorbed molecule, far too high. The methods' agreement is therefore also counted without it."], "members": [{"member": "CF₃I", "r²SCAN+rVV10": -0.92, "HSE06-D3(BJ)": -0.96, "rev-vdW-DF2": -0.84, "RPBE": -0.24}, {"member": "CF₄", "r²SCAN+rVV10": -0.34, "HSE06-D3(BJ)": -0.23, "rev-vdW-DF2": -0.21, "RPBE": 0.17}, {"member": "CHF₃", "note": "Its own record lists a doubt. ", "r²SCAN+rVV10": -0.62, "HSE06-D3(BJ)": -0.47, "rev-vdW-DF2": -0.43, "RPBE": 0.08}, {"member": "CH₂F₂", "r²SCAN+rVV10": -0.72, "HSE06-D3(BJ)": -0.56, "rev-vdW-DF2": -0.52, "RPBE": 0.03}, {"member": "CH₃Cl", "r²SCAN+rVV10": -0.77, "HSE06-D3(BJ)": -0.74, "rev-vdW-DF2": -0.65, "RPBE": -0.12}, {"member": "CH₃F", "r²SCAN+rVV10": -0.62, "HSE06-D3(BJ)": -0.52, "rev-vdW-DF2": -0.47, "RPBE": -0.05}, {"member": "COF₂", "note": "Its own record lists a doubt. Its path starts from an adduct with the surface, whose forming wasn't followed.", "r²SCAN+rVV10": -0.5}, {"member": "ClF₃", "note": "Its lowest adsorbed state is an adduct, at -2.17 eV in r²SCAN+rVV10."}, {"member": "Cl₂", "note": "Its own record lists a doubt.", "r²SCAN+rVV10": -0.86, "HSE06-D3(BJ)": -0.7, "rev-vdW-DF2": -0.79, "RPBE": -0.27}, {"member": "NF₃", "note": "Its own record lists a doubt.", "r²SCAN+rVV10": -0.43, "HSE06-D3(BJ)": -0.3, "rev-vdW-DF2": -0.27, "RPBE": 0.18}, {"member": "SF₄", "note": "Its lowest adsorbed state is an adduct, at -1.50 eV in r²SCAN+rVV10. Its path starts from an adduct with the surface, whose forming wasn't followed."}, {"member": "SF₆", "r²SCAN+rVV10": -0.39, "HSE06-D3(BJ)": -0.3, "rev-vdW-DF2": -0.23, "RPBE": 0.25}, {"member": "SOCl₂", "r²SCAN+rVV10": -0.84, "HSE06-D3(BJ)": -0.77, "rev-vdW-DF2": -0.65, "RPBE": 0.14}], "agreement": {"margin": 0.03, "all methods but RPBE": {"on_each_member's_sign": {"agree": 10, "disagree": 0}, "on_each_pair's_order": {"agree": 39, "disagree": 2, "too_close_to_tell": 4}}, "all methods": {"on_each_member's_sign": {"agree": 4, "disagree": 5, "too_close_to_tell": 1}, "on_each_pair's_order": {"agree": 32, "disagree": 8, "too_close_to_tell": 5}}, "HSE06-D3(BJ) against r²SCAN+rVV10": {"on_each_member's_sign": {"agree": 10, "disagree": 0}, "on_each_pair's_order": {"agree": 40, "disagree": 1, "too_close_to_tell": 4}, "mean_difference": 0.096, "mean_absolute_difference_as_percent_of_the_mean_size": 16.0, "mean_absolute_difference_in_changes_between_members_as_percent_of_their_mean_size": 29.2}, "rev-vdW-DF2 against r²SCAN+rVV10": {"on_each_member's_sign": {"agree": 10, "disagree": 0}, "on_each_pair's_order": {"agree": 41, "disagree": 0, "too_close_to_tell": 4}, "mean_difference": 0.145, "mean_absolute_difference_as_percent_of_the_mean_size": 22.3, "mean_absolute_difference_in_changes_between_members_as_percent_of_their_mean_size": 21.5}, "RPBE against r²SCAN+rVV10": {"on_each_member's_sign": {"agree": 4, "disagree": 5, "too_close_to_tell": 1}, "on_each_pair's_order": {"agree": 34, "disagree": 6, "too_close_to_tell": 5}, "mean_difference": 0.668, "mean_absolute_difference_as_percent_of_the_mean_size": 102.6, "mean_absolute_difference_in_changes_between_members_as_percent_of_their_mean_size": 56.3}}}, {"quantity": "the reaction energy, in eV", "methods_and_checks": ["Plane-wave PAW DFT on slabs in VASP 6.6.1, with no zero-point terms. A learned potential proposed the structures, r²SCAN+rVV10 converged them, and any other method is a single point on those. This sort of step hasn't been checked against measurements. Where 17 saddles from the same search were set against experiments, mostly for small molecules on silicon and metals, r²SCAN+rVV10's energy from the gas was off by 0.38 eV on average (70% of their mean size), and too low in 16. These checks, and any counts of repeated searches, are from calculations in our DFT code, another code. The quickest 26 of 28 steps that were searched afresh in both codes had the same sort of outcome, though in one a search found only a part of the path. Their r²SCAN+rVV10 barriers and other energies differed by a mean 0.018 eV (under 2%), and by at most 0.05 eV but for two reaction energies (0.13 and 0.28 eV), whose searches probably found different products. The other 2 weren't compared. RPBE has no dispersion term, so can put a state that dispersion binds, as it does a large adsorbed molecule, far too high. The methods' agreement is therefore also counted without it. A member's note names its product. In a plain one just one of the gas's bonds has parted, no halogen has taken the site of one of the surface's anions, and no two of those have bonded. A product that has reacted further can lie far lower, and so doesn't compare with plain ones."]}]}